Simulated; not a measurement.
{"material": "amorphous Hf₆₂La₂₂Si₁₆ oxynitride with 19% N", "family": "amorphous high-κ oxides", "design": {"base": "Hf", "second": "La", "second_percent": 22, "third": "Si", "third_percent": 16, "fourth": null, "fourth_percent": 0, "nitrogen": 19}, "nominal_atomic_percent": {"Hf": 22.74, "La": 8.07, "N": 12.03, "O": 51.29, "Si": 5.87}, "method": "One cell of this glass, which learned potentials quenched from the melt and DFT then relaxed. One cell's values scatter about the glass's. Springs kept the hot anions from pairing. So fast a quench leaves more disorder than a real glass has, and the composition may really crystallise or unmix. VASP then calculated the cells in r²SCAN+rVV10 at one k-point, without spin. A cell counts as relaxed if no force is over 0.15 eV/Å. A learned potential proposes how the ions follow a strain or a field, and directions in which it slides are pinned. That can leave one cell's modulus a fifth too high. The moduli are Voigt's averages, an upper bound. Neighbours are counted within 1.32 times the cation's usual distance to its three nearest anions, and their means are over the cations. The mean bond length averages each kind of bond's median. The formation energy is from the elements' crystals and molecules, whose runs had their own cutoff and k-meshes, with no correction. The electrons' responses are plain r²SCAN's. The spectrum is of independent electrons on a finer mesh, with the empty bands raised by HSE06's shift. Tauc's line is fitted where α is 30,000 to 200,000 per cm, and no gap is given where it ends well below the cells' lowest transitions. The index is at 633 nm, from ε∞ in a finite field, with that spectrum's dispersion.", "check_against_measurements": {"summary": "Against measurements on dense films and bulk glasses of oxides and oxynitrides, this method's mean error, and its root-mean-square error in a change, were: density 1% low and 5% (45 cases); Young's modulus 18% low and 21% (29 cases); index 1% high and 3% (34 cases); dielectric constant κ 3% low and 37% (76 cases); Tauc gap 13% low and 23% (31 cases, and 1 with no value). Over amorphous materials of all sorts, they were 1% high and 2% for 50 bond lengths, and 1% high and 13% for 53 coordination numbers. No formation energy or thermal conductivity was compared.", "properties": {"density": {"bar": "met", "least_change_taken_as_resolved": "12%"}, "Young's modulus": {"bar": "missed, with an error in a change of 21% (23% among films), against a bar of 11% and 64% for predicting no change", "least_change_taken_as_resolved": "26%"}, "refractive index": {"bar": "missed, with an error in a change of 4.1% among films, against a bar of 3.5% and 19% for predicting no change", "least_change_taken_as_resolved": "7%"}, "dielectric constant κ": {"bar": "missed, with an error in a change of 37% (45% among films), against a bar of 15% and 90% for predicting no change", "least_change_taken_as_resolved": "57%"}, "Tauc gap": {"bar": "missed, with an error in a change of 23%, against a bar of 9% and 39% for predicting no change", "least_change_taken_as_resolved": "26%"}, "mean bond length": {"bar": "missed, with an error in a change of 2.7% among films, against a bar of 2% and 22% for predicting no change", "least_change_taken_as_resolved": "4%"}, "mean coordination number": {"bar": "missed, with an error in a change of 13% (15% among films), against a bar of 10% and 69% for predicting no change", "least_change_taken_as_resolved": "17%"}}}, "atoms_in_the_cell": {"Hf": 22, "La": 8, "N": 12, "O": 50, "Si": 6}, "density_g_per_cm3": 7.848, "youngs_modulus_gpa": 119.711, "mean_coordination": 5.889, "mean_bond_length_angstrom": 2.189, "formation_energy_ev_per_atom": -3.194, "bulk_modulus_gpa": 99.748, "shear_modulus_gpa": 46.044, "failures": [], "structure_from_the_learned_potential": {"cubic_cell_side_angstrom": 10.976, "positions_angstrom": {"Hf": [[5.126, 6.834, 1.45], [9.658, 9.676, 2.291], [0.235, 1.836, 2.792], [3.221, 0.762, 1.844], [6.062, 9.902, 2.707], [1.739, 6.792, 4.791], [1.003, 10.231, 5.324], [3.146, 1.613, 5.109], [1.871, 8.272, 1.791], [2.927, 4.572, 6.506], [7.082, 4.202, 10.746], [7.962, 1.469, 7.988], [1.116, 3.081, 0.143], [4.049, 8.975, 4.752], [10.855, 2.407, 6.568], [5.712, 2.792, 3.092], [2.95, 4.415, 2.428], [4.753, 9.493, 10.408], [5.791, 3.04, 6.239], [4.774, 10.61, 7.329], [5.515, 6.061, 4.613], [8.527, 0.684, 4.278]], "La": [[9.764, 6.635, 10.704], [5.343, 6.668, 8.162], [4.224, 2.517, 9.518], [7.997, 8.696, 5.897], [7.838, 0.998, 0.566], [8.62, 4.774, 5.218], [1.462, 10.859, 9.915], [2.456, 6.279, 10.131]], "N": [[4.579, 7.472, 10.534], [9.504, 0.788, 2.417], [5.229, 7.984, 3.167], [6.459, 3.997, 4.494], [3.579, 2.529, 3.04], [0.824, 3.872, 2.258], [9.834, 2.262, 8.373], [3.72, 7.119, 5.519], [1.337, 1.284, 1.162], [3.164, 10.638, 5.931], [6.252, 9.895, 0.756], [9.439, 5.304, 2.051]], "O": [[6.835, 0.998, 3.075], [0.513, 0.541, 6.714], [1.656, 3.016, 5.844], [0.256, 4.483, 9.812], [3.79, 2.698, 6.891], [8.722, 4.669, 9.654], [5.851, 1.297, 7.643], [0.023, 6.903, 8.459], [5.456, 9.092, 8.457], [3.273, 5.204, 8.329], [8.847, 7.849, 1.818], [1.923, 2.103, 9.542], [6.682, 6.785, 6.129], [8.198, 0.315, 6.265], [4.471, 1.297, 0.499], [1.513, 0.83, 3.996], [7.101, 6.077, 1.015], [3.76, 10.955, 9.113], [7.647, 3.198, 6.891], [0.771, 8.528, 6.461], [4.197, 10.568, 3.222], [5.72, 9.573, 5.762], [0.575, 9.668, 2.13], [2.728, 5.051, 4.369], [2.0, 8.638, 8.857], [7.163, 2.394, 9.77], [4.94, 4.904, 6.35], [8.132, 10.769, 9.172], [2.893, 4.073, 0.343], [10.123, 10.095, 4.487], [7.497, 6.466, 3.713], [0.863, 6.667, 2.84], [9.827, 2.279, 4.803], [3.094, 6.509, 1.615], [5.566, 4.723, 9.718], [4.968, 5.056, 2.58], [2.063, 8.699, 4.004], [6.764, 3.087, 1.372], [1.296, 5.925, 6.569], [5.171, 1.67, 4.936], [9.537, 9.948, 0.165], [7.875, 9.686, 3.662], [9.964, 2.652, 0.003], [0.842, 7.595, 0.252], [10.832, 5.218, 4.471], [10.508, 9.509, 8.708], [9.564, 6.82, 6.303], [2.99, 9.751, 0.709], [8.441, 8.081, 9.432], [10.283, 4.452, 7.101]], "Si": [[9.065, 9.539, 9.624], [10.909, 5.231, 2.851], [0.631, 8.42, 8.083], [8.205, 6.407, 2.265], [9.892, 3.48, 9.546], [10.709, 5.992, 7.079]]}}, "structure_relaxed_by_dft": {"cubic_cell_side_angstrom": 10.932, "positions_angstrom": {"Hf": [[5.133, 6.835, 1.415], [9.63, 9.625, 2.278], [0.204, 1.827, 2.754], [3.193, 0.754, 1.799], [5.998, 9.855, 2.73], [1.716, 6.765, 4.827], [1.002, 10.183, 5.268], [3.141, 1.603, 5.054], [1.873, 8.252, 1.793], [2.918, 4.528, 6.501], [7.079, 4.198, 10.716], [7.95, 1.459, 7.965], [1.12, 3.109, 0.143], [4.029, 8.916, 4.777], [10.803, 2.37, 6.536], [5.682, 2.783, 3.058], [2.959, 4.433, 2.413], [4.714, 9.472, 10.334], [5.798, 3.021, 6.208], [4.752, 10.616, 7.282], [5.467, 6.013, 4.599], [8.474, 0.675, 4.256]], "La": [[9.694, 6.639, 10.669], [5.33, 6.671, 8.112], [4.191, 2.602, 9.441], [7.99, 8.628, 5.84], [7.754, 0.985, 0.57], [8.617, 4.741, 5.134], [1.419, 10.884, 9.796], [2.419, 6.276, 10.06]], "N": [[4.557, 7.458, 10.454], [9.423, 0.779, 2.377], [5.174, 7.924, 3.194], [6.423, 3.996, 4.47], [3.567, 2.528, 3.009], [0.856, 3.858, 2.257], [9.836, 2.217, 8.39], [3.686, 7.104, 5.644], [1.307, 1.283, 1.112], [3.129, 10.599, 5.901], [6.191, 9.765, 0.787], [9.378, 5.206, 2.204]], "O": [[6.778, 0.97, 3.044], [0.506, 0.503, 6.695], [1.636, 2.994, 5.83], [0.261, 4.52, 9.78], [3.789, 2.648, 6.831], [8.689, 4.69, 9.59], [5.854, 1.328, 7.631], [10.922, 6.881, 8.436], [5.424, 9.079, 8.395], [3.24, 5.016, 8.369], [8.883, 7.77, 1.853], [1.893, 2.154, 9.463], [6.653, 6.749, 6.107], [8.209, 0.301, 6.254], [4.465, 1.311, 0.47], [1.492, 0.842, 3.958], [7.128, 6.057, 1.013], [3.726, 0.018, 9.047], [7.691, 3.15, 6.787], [0.739, 8.466, 6.402], [4.12, 10.537, 3.216], [5.719, 9.57, 5.723], [0.601, 9.665, 2.177], [2.828, 5.072, 4.368], [1.971, 8.61, 8.802], [7.159, 2.408, 9.719], [4.936, 4.868, 6.364], [8.045, 10.72, 9.156], [2.896, 4.084, 0.336], [10.058, 10.049, 4.459], [7.436, 6.478, 3.727], [0.892, 6.63, 2.841], [9.804, 2.264, 4.731], [3.103, 6.513, 1.578], [5.558, 4.747, 9.714], [4.991, 5.03, 2.518], [2.065, 8.643, 4.012], [6.768, 3.066, 1.371], [1.307, 5.882, 6.616], [5.172, 1.651, 4.9], [9.49, 9.843, 0.155], [7.841, 9.636, 3.618], [9.907, 2.72, 0.039], [0.805, 7.565, 0.278], [10.907, 5.198, 4.521], [10.419, 9.475, 8.634], [9.529, 6.759, 6.264], [2.954, 9.725, 0.675], [8.363, 8.027, 9.35], [10.231, 4.396, 7.1]], "Si": [[8.99, 9.486, 9.567], [10.905, 5.199, 2.888], [0.598, 8.388, 8.028], [8.186, 6.36, 2.304], [9.858, 3.498, 9.5], [10.662, 5.933, 7.07]]}}, "run_times": ["melt and quench on the learned potential PET-MAD-S 1.6 (with VASP's single points, to correct its pressure), 6 runs (98 to 101 atoms): 7,176 to 8,867 s each on 4 vCPUs (AMD EPYC).", "r²SCAN+rVV10 relaxation in VASP, 6 runs (98 to 101 atoms): 547 to 1,857 s each on 16 vCPUs (AMD EPYC).", "r²SCAN response to a field in VASP, 4 runs (98 to 101 atoms): 2,549 to 3,734 s each on 16 vCPUs (AMD EPYC).", "r²SCAN+rVV10 force constants in VASP, 4 runs (98 to 101 atoms): 803 to 2,036 s each on 16 vCPUs (AMD EPYC).", "r²SCAN+rVV10 elastic constants in VASP, 6 runs (98 to 101 atoms): 1,294 to 6,812 s each on 16 vCPUs (AMD EPYC, Intel Xeon).", "HSE06 levels in VASP, 4 runs (98 to 101 atoms): 208 to 541 s each on 16 vCPUs (AMD EPYC, Intel Xeon).", "r²SCAN optical spectrum in VASP, 4 runs (98 to 101 atoms): 842 to 1,251 s each on 16 vCPUs (AMD EPYC)."]}